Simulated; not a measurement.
{"fragment": "CH2CH2I", "formula": "C2H4I", "covered_by": "Me-amd*, 4 in the cell, or 2.5 a nm²", "abbreviations": {"Me-amd": "N,N'-dimethylacetamidinate, C4H9N2"}, "face": "Rh(111)", "about": "Part of a network of reactions for the thermal atomic layer deposition of Rh on itself. The slab was cut from the crystal at rev-vdW-DF2's lattice (a = 3.811 Å), and is 6.6 Å thick, with its lowest 50% of atoms held. In rev-vdW-DF2's tests of this slab with Cl, CO and an adatom, a finer k-mesh than the energies' moved an energy of adsorption by up to 0.01 eV (0.6%), a wider cell (where the site was the same) by 0.04 eV (2.1%), and more held layers by 0.06 eV (3.0%), where the percentages are of those energies' mean size. The clean slab has no moment in rev-vdW-DF2, but r²SCAN+rVV10 has a magnetic state that is 3 meV an atom lower, which isn't used.", "method": "Plane-wave PAW DFT in our DFT code. rev-vdW-DF2 made the structures and vibrations, from starts that learned potentials proposed, and r²SCAN+rVV10, optB88-vdW and RPBE are single points on those structures. optB88-vdW is close kin to rev-vdW-DF2, so their agreement shows little. RPBE has no dispersion, so it binds large fragments too weakly, to the slab and to each other. A star marks what is adsorbed. Energies are electronic, with no zero-point energy unless they say so. PET-MAD ran with D3 dispersion. The slab is Rh100, with its lowest 50 atoms held, in a cell of 1.57 nm² by 25 Å, with a dipole correction. Its k-mesh is 2×2 shifted for structures and 3×3 for energies, which are extrapolated from a Gaussian smearing of 0.2 eV. Each energy had a search for lower electronic states. rev-vdW-DF2's also tested for a magnet, and the other methods have spin only where it found one. In a bond or a structure the slab's atoms are marked (s) and the layer's (l), and z is from the slab's highest atom under the layer alone. Atoms count as bonded within 1.22 times the sum of their covalent radii plus 0.1 Å, and hollows of different stacking aren't told apart. The layer's copies are spectators, and whatever the equation names is added to them. Every structure has that same count, which stay whole on the slab but are arranged anew, and its energy is taken against the layer alone, as its own search arranged it, which needn't be the lowest way. What is added can squeeze the spectators into the rest of a small cell, which can cost more than on a wide face at this coverage. Only a metal atom that is added, bare or in a complex, may bond to spectators, and not if one of its ligands is their like. Any other bond to one counts as another species, and so as another step. Whether such a layer would form, or last at a process's temperature, isn't tested here.", "the_layer_alone_in_rev-vdW-DF2": {"copies_by_their_bonds": {"N to 1 Rh (×2)": 4}}, "known_errors": ["Against 9 binding energies of H, O and small molecules on Ru, Rh and Ir, derived from measurements, the mean absolute error was 0.33 eV (29% of the mean size) in rev-vdW-DF2, 0.49 (43%) in r²SCAN+rVV10, 0.33 (29%) in optB88-vdW and 0.29 (25%) in RPBE. In rev-vdW-DF2, all of them were too strong. RPBE's error is mostly that of NH₃ and two alkanes, which it binds too weakly or not at all. In rev-vdW-DF2, 7 differences between them of over 0.2 eV (0.61 on average) were 25% off, and 100% had the right sign. So rev-vdW-DF2 missed our pass mark (0.2 eV and 25%, with differences under 50% off and 85% right in sign). Trends between faces are barely tested. No measured case had a halogen, a precursor or a large ligand, or was on Mo or a compound.", "That check is of clean faces. Among spectators only two values were checked, water's binding among O on Ru and CO's barrier to burning among O on Rh (with 0.44 of a layer, against the measured 0.5), and the mean absolute error was 0.18 eV (20% of the mean size) in rev-vdW-DF2, 0.33 (37%) in r²SCAN+rVV10, 0.18 (21%) in optB88-vdW and 0.27 (30%) in RPBE. These are too few for a pass.", "A lower arrangement may exist. A fragment that is no step's reactant has seldom had such a start.", "Of 161 random states and tops on covered faces, a search twice as long from another seed found one lower by over 0.1 eV for 29 (18%), by 1.12 eV at most, and only a higher one for 25. It found one for 1 of the 2 that had none.", "In 14 random cases with no spin in the narrower cells, VASP's r²SCAN+rVV10 gave the saddles' heights over their two ends within 0.008 eV of this program's on average (1.0% of their mean size), and 0.04 eV at worst."], "search": "The learned potential PET-MAD relaxed 73 starts, and then 48 changes to the lowest. Some were set aside, as it broke up (32 starts). Another learned potential relaxed the lowest again. DFT relaxed 4 of the proposed structures.", "run_times": ["a search for a fragment's layers with the learned potential PET-MAD (220 atoms): 6,507 s on 16 vCPUs (AMD EPYC).", "anneals by molecular dynamics, and relaxations with a learned potential, and not DFT (160 atoms): 91 s on one shared H100.", "relaxations with a learned potential, and not DFT, 2 runs (160 to 167 atoms): 2 s each on one shared H100.", "rev-vdW-DF2 relaxation of a slab in our DFT code, 8 runs (160 to 167 atoms): 304 to 2,476 s each on 16 vCPUs (AMD EPYC, Intel Xeon).", "rev-vdW-DF2 single point on a slab in our DFT code, with a search for lower electronic states, 2 runs (160 atoms): 145 to 1,406 s each on 16 vCPUs (AMD EPYC, Intel Xeon).", "a search for a fragment's poses with the learned potential PET-MAD (107 atoms): 522 s on 16 vCPUs (Intel Xeon).", "a search for a fragment's poses among spectators with the learned potential PET-MAD (167 atoms): 1,014 s on 16 vCPUs (Intel Xeon).", "r²SCAN+rVV10 single point on a slab in our DFT code, with a search for lower electronic states (160 atoms): 426 s on 16 vCPUs (AMD EPYC).", "optB88-vdW single point on a slab in our DFT code, with a search for lower electronic states (160 atoms): 123 s on 16 vCPUs (AMD EPYC).", "RPBE single point on a slab in our DFT code, with a search for lower electronic states (160 atoms): 175 s on 16 vCPUs (AMD EPYC)."]}